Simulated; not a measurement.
{"material": "amorphous Lu₃₇Hf₃₄Ti₂₉ oxide", "nominal_atomic_percent": {"Hf": 12.08, "Lu": 13.14, "O": 64.48, "Ti": 10.3}, "how_its_cells_were_made": "The learned potential PET-MAD-S 1.6 cooled 6 melts of about 99 atoms (starting temperature 4200 to 4500 K) at 92 to 98 K/ps, with its pressure corrected to DFT's, to 45% of their starting temperature, and then to 300 K in a few ps. VASP, in r²SCAN+rVV10 without spin, then relaxed each glass's atoms and volume at 0 K. Springs kept the hot anions from pairing. So fast a quench leaves more disorder than a real glass has, and the composition may really crystallise or unmix.", "cell": "Number 2 of 6. One cell's values scatter about the glass's.", "atoms_in_the_cell": {"Hf": 12, "Lu": 12, "O": 64, "Ti": 11}, "structure": {"method": "A learned potential's quench, last relaxed in r²SCAN+rVV10 by our DFT code.", "cubic_cell_side_angstrom": 10.933, "positions_angstrom": {"Hf": [[9.18, 2.85, 8.81], [0.97, 4.01, 9.13], [7.94, 0.13, 8.05], [6.12, 8.37, 8.27], [0.43, 9.36, 1.11], [9.2, 6.23, 9.55], [3.82, 4.26, 1.8], [10.76, 5.13, 6.28], [6.86, 4.47, 3.61], [4.15, 5.53, 9.43], [5.69, 7.69, 3.2], [8.03, 9.37, 4.74]], "Lu": [[9.39, 1.9, 5.13], [7.68, 9.36, 0.65], [0.66, 1.68, 1.02], [6.67, 2.81, 10.66], [10.57, 8.65, 6.76], [1.71, 2.29, 6.32], [0.9, 4.04, 3.32], [0.6, 0.21, 8.93], [1.54, 6.38, 1.05], [6.89, 1.4, 2.92], [2.21, 7.12, 4.32], [9.79, 7.1, 3.01]], "O": [[5.05, 1.98, 9.15], [0.52, 5.81, 10.03], [9.79, 10.37, 7.77], [2.28, 0.52, 7.56], [7.42, 3.25, 1.73], [2.58, 2.79, 4.3], [4.57, 9.5, 7.5], [7.82, 8.21, 3.17], [2.1, 3.23, 1.54], [5.73, 6.94, 6.88], [1.6, 9.0, 5.54], [1.46, 4.27, 7.2], [7.84, 6.81, 8.16], [8.47, 5.36, 2.75], [5.33, 7.23, 9.73], [3.85, 7.99, 3.46], [7.84, 2.91, 4.24], [1.39, 9.17, 8.16], [6.23, 0.99, 6.98], [5.1, 3.46, 3.19], [3.91, 2.36, 6.53], [1.49, 8.21, 10.78], [7.08, 0.3, 1.22], [2.9, 3.73, 9.64], [7.9, 6.89, 0.06], [7.21, 9.61, 9.42], [10.76, 10.86, 10.9], [8.63, 4.27, 10.57], [5.68, 5.8, 2.18], [4.63, 2.57, 0.74], [10.17, 9.29, 4.47], [6.4, 6.2, 4.71], [0.23, 2.21, 8.13], [8.29, 0.29, 4.18], [9.63, 8.58, 1.32], [10.76, 2.93, 10.42], [10.17, 7.87, 9.08], [3.46, 5.7, 0.41], [5.78, 4.83, 10.58], [10.22, 2.81, 2.34], [2.76, 6.67, 8.65], [0.44, 0.71, 5.22], [7.13, 3.41, 8.39], [0.53, 6.8, 7.16], [8.85, 7.66, 5.73], [2.22, 1.0, 10.43], [2.51, 5.45, 2.85], [7.18, 9.56, 6.72], [3.35, 5.74, 5.5], [8.17, 1.35, 9.68], [0.02, 3.38, 5.21], [4.75, 4.55, 7.79], [0.97, 7.9, 2.58], [5.91, 8.22, 1.26], [8.65, 5.01, 6.0], [0.22, 5.97, 4.47], [9.94, 4.72, 8.26], [0.97, 10.8, 2.49], [10.68, 5.38, 1.71], [3.56, 10.59, 5.43], [5.73, 3.82, 5.59], [5.33, 1.07, 4.4], [5.97, 9.4, 4.5], [8.78, 1.79, 7.11]], "Ti": [[1.17, 7.47, 9.01], [7.67, 6.42, 6.32], [2.81, 9.88, 6.96], [3.6, 2.13, 10.26], [5.67, 2.76, 7.52], [4.32, 2.59, 4.77], [4.9, 5.46, 6.15], [6.18, 6.51, 0.42], [0.79, 10.22, 4.26], [5.34, 10.63, 5.76], [9.19, 4.12, 1.48]]}}, "density": {"method": "The volume that VASP's r²SCAN+rVV10 gave after the learned potential's quench.", "known_error": "It was 4% from the measured density (root mean square) in 45 oxide glasses and dense films.", "g_per_cm3": 7.36}, "thermal_conductivity": {"method": "Calculated by the harmonic theory of Allen and Feldman, in r²SCAN+rVV10 without spin, by our plane-wave PAW DFT code. That relaxed the cell's atoms again at its volume, to 0.003 eV/Å, and found its force constants by perturbation theory, at 500 eV and Γ. They were interpolated to 4×4×4 wavevectors, with the long-ranged forces of the Born charges. A mode's diffusivity sums its couplings to the others by the heat flux, and we gave that sum's delta function a Gaussian's standard deviation of 1.1 meV, which is four spacings of the lower half of the modes. The modes have Bose–Einstein statistics, and the structure is frozen at every temperature. Anharmonicity, the long free paths of sound waves, any electrons' heat and a film's interfaces are left out.", "known_error": "It usually reads low, and it failed its check on films. For about 55 bulk oxide glasses at room temperature, it gave a median 0.8 of the measured value, and 0.65 to 1.1 for eight in ten. About a quarter of those were measured as diffusivities, which we multiplied by our own heat capacities. For 19 oxide and nitride films the median was 0.8 too, but that range was 0.5 to 1.6, and it predicted the changes between one laboratory's films no better than assuming none. In–Zn and In–Ga–Zn oxides read 0.45 to 0.75, and no oxide of Hf or Zr could be checked. Other temperatures are nearly unchecked, and the cold values can be much lower still, as Si₃N₄'s was at 100 K.", "cautions": ["Some of these results are doubtful; see the notes after them."], "at_300_k_w_per_m_k": 0.753, "along_x_y_and_z_at_300_k_w_per_m_k": [0.723, 0.762, 0.773], "by_temperature_w_per_m_k": {"100 K": 0.37, "150 K": 0.508, "200 K": 0.615, "250 K": 0.695, "300 K": 0.753, "400 K": 0.827, "500 K": 0.869, "600 K": 0.894}, "notes_on_the_results": {"cautions": ["In this cell, some interpolated modes away from Γ are imaginary, and are left out."]}}, "dielectric_response": {"method": "Perturbation theory in r²SCAN+rVV10 by our DFT code, on a shifted 2×2×2 mesh, with the ions' part from the harmonic modes at Γ. One soft mode can dominate that part in a cell.", "known_error": "These weren't themselves checked against measurements. In 356 oxide cells both constants were a median 2% above those of a method in VASP, whose static constant erred by about 25% against measured oxides. That one was 1.6 to 1.8 times too high for five of nine films with much La or Zr, and only 0.4 to 0.6 of the four highest measured constants, those of Nb₂O₅, SrTa₂O₆, LaLuO₃ and a bismuth borate.", "electronic_dielectric_constant": 4.23, "static_dielectric_constant": 17.8, "mean_born_charges_e": {"Hf": 4.96, "Lu": 3.81, "O": -2.42, "Ti": 4.5}}, "run_times": ["r²SCAN+rVV10 relaxation, perturbation theory with a field and Allen–Feldman sums in our DFT code (99 atoms): 820 s on 16 vCPUs (AMD EPYC)."]}